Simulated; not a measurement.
{"formula": "BaYbZn2Sn2", "space_group": "P-3m1", "property": "electric field gradients and quadrupole couplings", "method": {"name": "r²SCAN", "program": "dft", "known_error": "In our tests on 74 crystals, 83 quadrupole couplings of various elements lay typically 10% from the measured ones, and within 25% four times in five, though small ones can be far off."}, "notes": ["The gradients are for atoms at rest. Vzz is the tensor's principal value of largest size. A coupling is the size of eQVzz/h, for the isotope's tabulated quadrupole moment Q (Stone, IAEA, INDC(NDS)-0833, 2021).", "Spin–orbit coupling is left out, which can move the gradients at and beside Yb and Sn. In our tests it moved some heavy elements' by next to nothing, and Bi's in Bi₂Se₃ by over half.", "The remaining notes are on the crystal's structure and ground state.", "r²SCAN binds trivalent Yb too weakly, by about 0.6 eV for each Yb atom beyond its usual error, and divalent YbCl₂ by 0.4, in our tests against measurement. It also puts Yb's filled 4f levels too high, which narrows the gap of a compound of divalent Yb or closes it."], "caution": "Some of these results are doubtful; see the notes after them.", "structure": {"cell": {"a": 4.662, "c": 8.603}, "sites": [["Ba", "1a", 0, 0, 0], ["Yb", "1b", 0, 0, 0.5], ["Zn", "2d", "1/3", "2/3", 0.3296], ["Sn", "2d", "1/3", "2/3", 0.7203]], "relaxed_in": "r²SCAN", "starting_structure": "a calculated one from the Open Quantum Materials Database"}, "values": {"sites": {"Ba": {"Vzz_1e21_V_per_m2": -2.93, "asymmetry": 0.0, "isotope": "137Ba", "quadrupole_coupling_size_MHz": 16.7, "highest_NQR_line_MHz": 8.37}, "Yb": {"Vzz_1e21_V_per_m2": null}, "Zn": {"Vzz_1e21_V_per_m2": 6.53, "asymmetry": 0.0, "Vzz_axis": "along c", "isotope": "67Zn", "quadrupole_coupling_size_MHz": 19.2, "highest_NQR_line_MHz": 5.77}, "Sn": {"Vzz_1e21_V_per_m2": -4.94, "asymmetry": 0.0}}}, "ground_state": {"method": "r²SCAN", "program": "dft", "energy_above_hull_meV_per_atom": 2, "magnetic_order": "none"}, "notes_on_the_results": {"notes": ["In 10²¹ V/m², Vzz comes out as +1.0 (asymmetry 0.00) at Yb. That isn't given as a value, since the f shell may be partly filled, and this calculation can't be relied on for which of its orbitals are filled.", "At Ba and Sn, a coarser mesh of k-points may change the gradient by up to a quarter, or by 0.04 × 10²¹ V/m² where it is small.", "The remaining notes are on the crystal's structure and ground state.", "Spin–orbit coupling takes the ground state's density of states at the Fermi level from 0.32 to 0.99 per eV per atom. So large a change may come from a sharp peak, and is then unreliable."]}, "run_times": {"this_property": ["r²SCAN single point with electric field gradients (6 atoms, 3,000 k-points): 17 s on 16 vCPUs (Intel Xeon).", "r²SCAN single point with electric field gradients (6 atoms, 1,536 k-points): 19 s on 4 vCPUs (AMD EPYC).", "Together these used 5.8 vCPU-minutes."]}}